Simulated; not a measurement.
{"formula": "V2Ni3Pd2", "space_group": "C2/m", "property": "magnetic ground state among collinear orders", "method": {"name": "r²SCAN", "program": "dft", "known_error": "On metals of V to Ni other than oxides and halides in our tests, it told rightly whether a magnet has a net moment or is an antiferromagnet in 82 of 96, made strong magnets' net moments 14% too large on average, and gave moments to 13 of 22 that have no magnetic order. Its competing phases and elements may have used any of our builds. Put on one zero, their energies agreed within 0.13 meV per atom in nine of ten, but about one magnetic run in fifty ended in another state."}, "notes": ["The moments are spins alone, and a site's is that within a sphere whose radius is about 0.4 of its atom's shortest bond.", "A label such as Ni1 counts that element's sites, in the structure's order.", "Plain r²SCAN's moments in the antiferromagnetic metals that we tested were about right where the measured ones are large, but 1 to 2 μB too high where those are about 2 μB or less. Plain r²SCAN also gives moments, small or large, to many metals that have no magnetic order."], "caution": "Some of these results are doubtful; see the notes after them.", "structure": {"cell": {"a": 8.317, "b": 3.61, "c": 5.826, "beta": 97.07}, "sites": [["V", "4i", 0.4283, 0, 0.293], ["Ni", "2a", 0, 0, 0], ["Ni", "4i", 0.1338, 0, 0.429], ["Pd", "4i", 0.289, 0, 0.847]], "relaxed_in": "r²SCAN", "starting_structure": "a calculated one from the Alexandria database"}, "values": {"magnetic_order": "antiferromagnetic", "kind_of_order_is_decided_in_this_method": true, "net_moment_μB_per_formula_unit": 0.0, "site_moments_μB": {"V": [0.76, -0.76], "Ni1": [0.16, -0.16]}, "list_of_orders": [{"order": "the ground state's order (spins opposed in none of the V–V pairs at 2.55 Å, all at 3.61 Å, all at 3.75 Å, all at 4.42 Å and half at 4.44 Å)", "energy_meV_per_magnetic_atom": -7.7}, {"order": "spins opposed in none of the V–V pairs at 2.55 Å, none at 3.61 Å, all at 3.75 Å, none at 4.42 Å and all at 4.44 Å", "energy_meV_per_magnetic_atom": -5.6}, {"order": "spins opposed in none of the V–V pairs at 2.55 Å, none at 3.61 Å, none at 3.75 Å, none at 4.42 Å and all at 4.44 Å", "energy_meV_per_magnetic_atom": -4.4}, {"order": "spins opposed in none of the V–V pairs at 2.55 Å, none at 3.61 Å, half at 3.75 Å, none at 4.42 Å and half at 4.44 Å", "energy_meV_per_magnetic_atom": -2.7}, {"order": "parallel spins (0.5 μB on V)", "energy_meV_per_magnetic_atom": 0}, {"order": "spins opposed in all of the V–V pairs at 2.55 Å, all at 3.61 Å, all at 3.75 Å, none at 4.42 Å and half at 4.44 Å (0.6 μB on V)", "energy_meV_per_magnetic_atom": 38}]}, "ground_state": {"method": "r²SCAN", "program": "dft", "energy_above_hull_meV_per_atom": 71}, "notes_on_the_results": {"notes": ["By their coarse meshes of k-points, the list's energies can be several meV off.", "Spins are parallel out to 2.56 Å, and opposed in all of the V–V pairs at 3.61 Å and in all at 3.75 Å. The spins form (111) layers 1.2 to 1.6 Å apart, two up and two down.", "This is the lowest state found from 14 collinear starts. The list's distances and energies, per V, are from rougher runs with fewer k-points, on the structure relaxed from parallel spins. With the two compared states relaxed and with the full k-points, this state lies 7.9 meV per V below parallel spins. The list leaves out further states, from −2.6 up."]}}